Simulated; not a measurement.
{"formula": "SrNiRhAs2", "space_group": "P4/nmm", "property": "optical response and colour of a metal", "method": {"name": "r²SCAN", "program": "dft", "known_error": "In our tests on 21 metals, its reflectance near 633 nm missed the measured one by 4 percentage points in the median, but by 19 to 28 in copper, TiN and AuAl₂, and in an earlier test by 38 in VN."}, "notes": ["The spectrum is that of independent particles, without local fields or spin–orbit coupling. The free electrons' damping isn't calculated, but taken as 0.1 eV. The transitions between bands are smeared by 0.1 eV, and their lifetimes, which would smooth peaks and dips, are left out.", "A reflectance is a flat surface's at normal incidence, and the colour is that of its mirror reflection in daylight. They and ε are means over polarisations. The film is free-standing and has that mean ε, and the sunlight is AM1.5G. The sphere is far smaller than the wavelength, and a value for a range is a mean over photon energy. The dip is the lowest clear local minimum from 390 to 750 nm, and its place is only rough.", "The lowest plasmon is taken as the first energy at which ε₁ rises through zero with an ε₂ under 2, or under 5 if that zero is sharp. The strongest peak of energy loss can lie far higher. Over 8 eV ε₁ often grazes zero, so the plasmon can be many eV wide, and another zero could have counted. Its energy hasn't been tested against measurement."], "structure": {"origin_choice": 2, "cell": {"a": 4.241, "c": 9.844}, "sites": [["Sr", "2c", 0.25, 0.25, 0.2591], ["Ni", "2c", 0.25, 0.25, 0.6145], ["Rh", "2a", 0.75, 0.25, 0], ["As", "2b", 0.75, 0.25, 0.5], ["As", "2c", 0.25, 0.25, 0.8599]], "relaxed_in": "r²SCAN", "starting_structure": "a guess, made by putting other elements into another crystal's structure, and relaxing or resizing it with learned potentials"}, "values": {"unscreened_plasma_energy_of_free_electrons_eV": 3.64, "least_unscreened_plasma_energy_over_polarisations_eV": 2.57, "polarisation_of_plasmon_and_onset": "across c", "lowest_plasmon_eV": 15.63, "interband_onset_eV": null, "reflectance_percent": {"450 nm": 35, "550 nm": 52, "633 nm": 55, "650 nm": 56}, "permittivity_at_633_nm": {"ε1": -4.5, "ε2": 16}, "dip_in_reflectance": {"wavelength_nm": 440, "reflectance_percent": 33}, "interband_ε2": {"0.5 eV": 37, "0.75 eV": 32, "1 eV": 31, "1.25 eV": 28, "1.5 eV": 19, "2 eV": 15, "3 eV": 11, "5 eV": 7.1}, "plasmonic_quality_−ε1/ε2_at_633_nm": 0.28, "colour_CIELAB": {"L*": 77, "a*": -1, "b*": 17, "C*": 17}, "sunlight_absorbed_by_an_opaque_piece_percent": 45, "daylight_through_a_10_nm_film_percent": 37, "width_of_hyperbolic_range_eV": 0.0, "absorption_of_a_small_sphere_in_water_um2_per_um3": {"400 to 700 nm": 23, "700 to 1350 nm": 6.4}, "mean_interband_ε2_from_800_to_2500_nm": 29}, "ground_state": {"method": "r²SCAN", "program": "dft", "energy_above_hull_meV_per_atom": 6, "magnetic_order": "none"}, "notes_on_the_results": {"notes": ["The free electrons' plasma energy is 3.64 eV (4.1 across c and 2.6 along c). The plasmon is given for light polarised across c, where the crystal conducts best. That polarisation's ε₁ first rises through zero at 2.40 eV, but with an ε₂ of 9.2 that is too damped to count as a plasmon. The lowest zero that is sharp, or has little loss, is the plasmon at 15.63 eV.", "Up to 8 eV, the mean ε₂ of the transitions between bands has a local peak of 11 at 3.1 eV. For light polarised across c, the ε₂ of the transitions between bands is already over 1 at 0.3 eV, the lowest energy that is looked at, so no onset is given. A clear window, in which it stays under 1 just above the plasmon, is looked for only where the plasmon lies under 5 eV.", "At 633 nm, depending on the polarisation, it reflects 53% across c and 61% along c, a contrast of 9 points by the unrounded values.", "Between 0.5 and 5 eV, a small sphere of it in water absorbs with its most prominent peak at 2.59 eV, where its cross-section for each volume is 32 μm² per μm³ and ε is −2.4 + 5.2i for the polarisation that absorbs most. By 5 eV that cross-section has risen further, to 66. The sphere's plasmon needs ε₁ near −3.5 and a small ε₂.", "From 4.49 eV to 5.43 eV, ε₁ is negative for one polarisation and positive for another, and that is the widest of several such stretches. But to count as hyperbolic it has to be larger in size than ε₂ in both, and no such range is 0.05 eV wide. Within that stretch it comes nearest at 4.76 eV, where ε is −2.0 + 7.5i across c and 3.1 + 9.2i along c."]}, "run_times": {"this_property": ["r²SCAN single point with independent-particle optics (10 atoms, 300 k-points, 75-point k-mesh for the optics, 159 bands, k·p interpolation between the k-points): 1.8 min on 4 vCPUs (AMD EPYC)."]}}